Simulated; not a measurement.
{"formula": "NiGePoO", "space_group": "P4/nmm", "property": "band gap", "method": {"name": "HSE06, without phonons or spin–orbit coupling", "program": "dft", "known_error": "In our tests HSE06 left no gap in two magnets that are measured to have one of about 1 eV or more."}, "notes": ["The calculation keeps the crystal's symmetry, so it could miss a gap that needs orbitals or charges to order, or atoms to pair.", "The remaining notes are on the crystal's structure and ground state.", "Nearly all the compounds of Po from which the hull is built are copies of like elements' compounds, so a missing competing phase is likelier than usual."], "caution": "The crystal's structure or ground state is in some doubt; see the notes after the results.", "values": {"band_gap_eV": 0.0, "sizes_of_the_largest_moments_within_atomic_spheres_μB": {"Ni": 0.48}}, "structure": {"origin_choice": 2, "cell": {"a": 3.428, "c": 12.822}, "sites": [["Ni", "2a", 0.75, 0.25, 0], ["Ge", "2c", 0.25, 0.25, 0.4125], ["Po", "2c", 0.25, 0.25, 0.8452], ["O", "2c", 0.25, 0.25, 0.5555]], "relaxed_in": "r²SCAN+rVV10", "starting_structure": "a guess, made by putting other elements into another crystal's structure, with its cell estimated from like compounds, by learned potentials and a fit to DFT's volumes"}, "ground_state": {"method": "r²SCAN+rVV10", "program": "dft", "energy_above_hull_meV_per_atom": 421, "band_gap_eV": 0.0, "band_gap_with_spin_orbit_eV": 0.0, "magnetic_order": "ferromagnetic", "kind_of_order_is_decided_in_this_method": false}, "notes_on_the_results": {"notes": ["Neither spin has a gap at the Fermi level in HSE06.", "The remaining notes are on the crystal's structure and ground state.", "The magnetic order is undecided, since the lowest states are too close to rank with confidence. DFT often gives a metal weak moments that the real one lacks, so this one's may not be real."]}, "run_times": {"this_property": ["HSE06 single point with band energies (8 atoms, 128 k-points, bands at 5 k-points, spin-polarised): 75 s on 16 vCPUs (AMD EPYC).", "PBEsol+U single point (8 atoms, 18 k-points, spin-polarised): 13 s on 4 vCPUs (Intel Xeon).", "HSE06 single point (8 atoms, 128 k-points, spin-polarised): 52 s on 16 vCPUs (AMD EPYC).", "Together these used 35 vCPU-minutes."]}}